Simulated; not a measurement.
{"material": "amorphous SiO₂/largely crystalline HfO₂ with an oxide layer of 75% Pr and 25% Zr", "family": "dipole layers between amorphous silica and largely crystalline hafnia", "design": {"dopant": "Zr", "codopant": "Pr", "share": 75}, "added_cations_1e14_per_cm2": {"Pr": 5.44, "Zr": 1.81}, "method": "Learned potentials made this structure. NEP89 quenched the two films, and PET-MAD relaxed them, and then, with every mass set to 25 u, melted the middle of the stack at 5000 K, held it at 3200 K for 4.5 ps, cooled it to 1400 K in 9 ps and then to 100 K, and relaxed it. r²SCAN in our DFT code at 500 eV (PAW, Γ point, dipole correction) then relaxed it for up to 12 steps, towards 0.12 eV/Å. Atoms tagged 0 stayed where the potentials put them, and those tagged 2 moved as one body. The undoped stacks' and crystalline oxides' values were calculated beforehand in our DFT code, with the same PAW files. A threshold shift is the vacuum step of a blank, which is the same stack with a layer of HfO₂, less this stack's. The learned potential is poor for open 4f shells, so it melted La in place of Pr, and only the DFT relaxation tells the two apart. There Pr is trivalent, with its 4f electrons held in the core, so their levels are left out of the gap.", "check_against_measurements": "This method missed its check: for six elements, differences between mean shifts were 0.32 V off, where 0.25 was allowed and predicting no change gives 0.44. That supports a large change's direction, and not its size. The other quantities are unchecked. No measured shift was compared for Pr. No measured shift was compared for Zr.", "limits": "There is no silicon channel, gate metal or fixed charge, and the layer was put at the interface by hand. The potentials have no explicit long-range electrostatics. PET-MAD's energies favour large dipoles more than r²SCAN's do, so it probably exaggerates differences between layers. The slab's free faces can set its gap. The melt's height is fixed by an assumed volume for each oxide, which the added thickness mostly repeats.", "note": "This is one small glass. Its step scatters from glass to glass by 0.6 to 1.2 V, depending on the layer, so only the mean of many is a prediction. A state's shares are as our DFT code divides it among the atoms, and another division would give other shares.", "caution": "Some of these results are doubtful; see the notes after them.", "zero_of_the_shifts": "The blank only adds HfO₂ to HfO₂, which should shift nothing, yet its vacuum step lies 0.26 ± 0.05 V from that of the stack with no layer, for an unknown cause. So the zero of these shifts is unsure by about that much, and those from the blank were mostly more negative than the measured ones.", "threshold_shift_of_all_cells_V": {"mean": -0.411, "standard_error": 0.062, "cells": 128, "mean_from_the_stack_with_no_layer": -0.146}, "r2SCAN": {"vacuum_step_hafnia_less_silica_eV": -2.083, "slab_gap_eV": 3.652, "highest_filled_state_shares": {"O": 0.95, "Si": 0.03, "Hf": 0.0, "Pr": 0.02, "Zr": 0.0}, "lowest_empty_state_shares": {"O": 0.4, "Si": 0.0, "Hf": 0.6, "Pr": 0.0, "Zr": 0.0}, "threshold_shift_V": 0.443, "largest_force_left_eV_per_angstrom": 0.037, "dopants": {"Pr": {"effective_coordination_number": 5.41, "oxygen_bond_angstrom": 2.4, "share_of_its_oxygens_on_Si": 0.46, "share_of_its_oxygens_on_Hf": 0.5}, "Zr": {"effective_coordination_number": 4.76, "oxygen_bond_angstrom": 2.047, "share_of_its_oxygens_on_Si": 0.4, "share_of_its_oxygens_on_Hf": 0.4}}, "Si_O_Si_bridges": 39, "oxygens_on_one_Si": 18, "O_O_bonds": 0}, "HSE06_on_that_structure": {"vacuum_step_hafnia_less_silica_eV": -2.259, "slab_gap_eV": 4.644}, "structure_from_the_learned_potentials": {"cell_angstrom": [10.5, 10.5, 29.0], "elements": "O O Si O Si O Si O O O O Si O Si O O Si O O O O O O Si O O O O Si O O O Si Si Si O O Si O O Si O Si O O Si Si O O Si O Si Si O Si Si O O O O O O O O O O O Si O O Si Si O O Hf Hf O O O Hf Hf O O O O Hf Hf O Hf O Hf Hf O O O O O O O Hf Hf O O O O O O O O O Hf Hf O O O Hf Hf O O Hf O Hf O O O O Hf O Hf Hf O Hf Hf O O O O O Hf O Hf O O O Pr O O Zr O O Zr O O Pr O O Pr Pr Pr O O O O O Pr", "tags": "000011001110110101010000001100001000010110110011101011110100011001001010111221221112122122212111212211112111122112121222212221112221122212121221111111111111111111111", "positions_angstrom": [[2.664, 7.051, 7.263], [5.564, 3.476, 7.735], [6.219, 0.589, 6.764], [2.446, 10.055, 8.674], [4.514, 3.866, 11.728], [5.602, 0.3, 9.933], [6.163, 3.412, 6.234], [1.375, 8.033, 5.23], [6.008, 5.049, 14.474], [6.96, 6.845, 10.086], [9.756, 8.871, 11.463], [8.824, 4.387, 7.052], [4.189, 7.68, 12.52], [7.256, 4.295, 15.277], [7.292, 1.156, 7.877], [8.74, 5.467, 12.656], [5.41, 6.345, 5.741], [3.965, 7.169, 9.564], [6.736, 7.254, 5.431], [0.104, 10.475, 9.582], [0.376, 8.959, 7.482], [8.032, 5.595, 7.732], [9.531, 3.603, 8.292], [0.558, 3.048, 8.314], [3.46, 4.846, 8.313], [6.916, 9.828, 6.03], [6.007, 4.466, 11.872], [1.753, 8.285, 14.13], [0.179, 8.973, 5.883], [4.008, 6.889, 5.046], [3.392, 2.081, 8.335], [5.607, 4.732, 5.417], [0.644, 2.384, 11.369], [7.649, 8.38, 6.222], [3.836, 6.4, 8.19], [9.908, 4.815, 5.912], [5.872, 1.86, 5.768], [9.545, 10.358, 10.779], [5.21, 6.528, 7.339], [1.243, 8.183, 9.924], [10.332, 5.262, 12.675], [7.77, 8.082, 7.832], [0.822, 8.438, 15.486], [9.474, 6.948, 9.547], [9.162, 8.438, 5.584], [3.307, 0.58, 7.712], [7.966, 6.826, 8.848], [7.323, 2.368, 10.247], [10.462, 3.704, 12.051], [0.934, 4.253, 5.806], [9.924, 1.254, 11.611], [4.21, 3.451, 8.598], [7.005, 0.981, 9.534], [8.065, 10.394, 10.226], [1.005, 9.38, 8.856], [3.289, 1.377, 12.898], [0.987, 2.714, 5.184], [4.371, 3.412, 10.196], [1.383, 4.032, 7.335], [1.86, 5.415, 5.173], [4.829, 0.07, 7.46], [0.979, 2.826, 9.85], [3.824, 10.401, 12.549], [2.594, 0.757, 6.257], [7.766, 3.491, 6.252], [0.87, 5.376, 13.885], [0.278, 0.039, 5.377], [2.464, 6.873, 5.643], [8.266, 5.497, 15.707], [0.528, 1.597, 7.566], [10.42, 7.574, 10.677], [1.073, 1.298, 6.036], [4.752, 5.271, 18.248], [6.026, 6.738, 16.637], [8.956, 5.39, 19.851], [2.516, 8.742, 23.533], [1.045, 8.745, 22.139], [10.396, 8.741, 18.359], [9.016, 8.753, 21.932], [2.518, 1.74, 23.532], [8.934, 8.742, 19.778], [10.306, 0.002, 20.274], [10.023, 5.484, 18.16], [1.37, 10.493, 23.953], [9.825, 3.506, 20.184], [2.517, 5.238, 23.53], [10.433, 3.491, 22.417], [4.91, 3.506, 20.28], [7.77, 5.244, 23.517], [3.815, 6.991, 23.903], [5.18, 6.992, 22.427], [3.483, 1.681, 19.771], [3.814, 10.491, 23.908], [7.806, 10.358, 19.769], [7.929, 3.08, 14.517], [1.128, 9.897, 16.206], [9.016, 1.742, 21.935], [7.422, 2.181, 18.78], [1.048, 5.241, 22.134], [5.178, 10.492, 22.43], [3.414, 5.218, 19.783], [7.713, 7.156, 20.049], [6.26, 3.743, 16.52], [2.432, 7.22, 19.769], [3.762, 8.746, 21.947], [0.527, 6.444, 11.684], [10.251, 6.977, 20.295], [4.727, 1.907, 18.182], [3.401, 3.729, 16.152], [6.292, 8.744, 22.134], [5.181, 3.491, 22.426], [7.888, 7.462, 15.809], [6.712, 8.098, 14.349], [6.294, 1.74, 22.14], [2.374, 3.353, 19.758], [10.435, 6.993, 22.416], [3.734, 8.772, 19.892], [9.067, 6.996, 23.885], [6.624, 10.49, 23.952], [7.769, 8.744, 23.518], [9.02, 5.244, 21.932], [6.209, 6.948, 18.645], [1.37, 3.492, 23.954], [9.065, 10.495, 23.895], [3.766, 1.739, 21.946], [4.868, 0.058, 20.293], [0.87, 0.009, 18.091], [10.088, 1.525, 18.092], [7.772, 1.741, 23.523], [10.432, 10.495, 22.42], [3.814, 3.488, 23.902], [6.038, 3.526, 18.544], [9.017, 1.582, 19.821], [6.294, 5.244, 22.132], [6.625, 3.496, 23.948], [1.372, 6.99, 23.948], [7.266, 5.056, 18.865], [9.065, 3.494, 23.888], [0.923, 6.922, 18.402], [3.766, 5.238, 21.946], [4.693, 5.297, 16.019], [1.048, 1.744, 22.138], [6.626, 6.994, 23.946], [1.431, 7.379, 16.568], [6.291, 10.496, 18.005], [2.167, 5.33, 18.197], [5.002, 0.236, 16.01], [3.675, 1.766, 16.219], [2.234, 1.548, 17.589], [4.938, 8.599, 18.343], [2.563, 6.454, 13.261], [3.632, 6.524, 14.913], [2.45, 10.322, 19.43], [4.232, 9.148, 10.524], [7.682, 8.345, 17.751], [3.391, 4.904, 12.262], [6.521, 6.635, 12.381], [4.273, 9.014, 14.506], [7.894, 3.123, 12.22], [9.717, 8.175, 15.325], [4.443, 2.5, 12.647], [2.879, 1.315, 14.458], [1.978, 1.806, 12.018], [4.912, 6.917, 20.314], [0.933, 3.585, 17.66]]}, "structure_after_r2SCAN": {"cell_angstrom": [10.5, 10.5, 29.0], "elements": "O O Si O Si O Si O O O O Si O Si O O Si O O O O O O Si O O O O Si O O O Si Si Si O O Si O O Si O Si O O Si Si O O Si O Si Si O Si Si O O O O O O O O O O O Si O O Si Si O O Hf Hf O O O Hf Hf O O O O Hf Hf O Hf O Hf Hf O O O O O O O Hf Hf O O O O O O O O O Hf Hf O O O Hf Hf O O Hf O Hf O O O O Hf O Hf Hf O Hf Hf O O O O O Hf O Hf O O O Pr O O Zr O O Zr O O Pr O O Pr Pr Pr O O O O O Pr", "tags": "000011001110110101010000001100001000010110110011101011110100011001001010111221221112122122212111212211112111122112121222212221112221122212121221111111111111111111111", "positions_angstrom": [[2.664, 7.051, 7.263], [5.564, 3.476, 7.735], [6.219, 0.589, 6.764], [2.446, 10.055, 8.674], [4.587, 3.835, 11.725], [5.624, 0.177, 9.918], [6.163, 3.412, 6.234], [1.375, 8.033, 5.23], [6.12, 5.085, 14.425], [7.017, 6.807, 10.091], [9.812, 8.874, 11.464], [8.824, 4.387, 7.052], [4.304, 7.685, 12.461], [7.391, 4.333, 15.189], [7.292, 1.156, 7.877], [8.821, 5.49, 12.596], [5.41, 6.345, 5.741], [3.964, 7.168, 9.561], [6.736, 7.254, 5.431], [0.143, 10.495, 9.6], [0.376, 8.959, 7.482], [8.032, 5.595, 7.732], [9.531, 3.603, 8.292], [0.558, 3.048, 8.314], [3.46, 4.846, 8.313], [6.916, 9.828, 6.03], [6.087, 4.405, 11.867], [1.909, 8.313, 14.114], [0.179, 8.973, 5.883], [4.008, 6.889, 5.046], [3.392, 2.081, 8.335], [5.607, 4.732, 5.417], [0.685, 2.369, 11.364], [7.649, 8.38, 6.222], [3.836, 6.4, 8.19], [9.908, 4.815, 5.912], [5.872, 1.86, 5.768], [9.567, 10.359, 10.778], [5.21, 6.528, 7.339], [1.276, 8.199, 9.91], [10.415, 5.29, 12.637], [7.77, 8.082, 7.832], [0.975, 8.469, 15.464], [9.514, 6.964, 9.512], [9.162, 8.438, 5.584], [3.307, 0.58, 7.712], [7.993, 6.826, 8.835], [7.274, 2.294, 10.26], [10.549, 3.706, 12.068], [0.934, 4.253, 5.806], [9.929, 1.275, 11.603], [4.21, 3.451, 8.598], [7.002, 0.915, 9.531], [8.104, 10.35, 10.194], [1.005, 9.39, 8.847], [3.306, 1.373, 12.923], [0.987, 2.714, 5.184], [4.373, 3.406, 10.198], [1.383, 4.032, 7.335], [1.86, 5.415, 5.173], [4.829, 0.07, 7.46], [0.992, 2.823, 9.848], [3.856, 10.391, 12.624], [2.594, 0.757, 6.257], [7.766, 3.491, 6.252], [0.955, 5.444, 13.842], [0.278, 0.039, 5.377], [2.464, 6.873, 5.643], [8.409, 5.541, 15.602], [0.528, 1.597, 7.566], [10.454, 7.578, 10.65], [1.073, 1.298, 6.036], [4.954, 5.284, 18.213], [6.197, 6.753, 16.59], [9.151, 5.387, 19.808], [2.71, 8.745, 23.496], [1.24, 8.748, 22.102], [10.594, 8.74, 18.341], [9.211, 8.756, 21.895], [2.712, 1.743, 23.495], [9.126, 8.745, 19.734], [10.5, 0.014, 20.24], [10.222, 5.466, 18.126], [1.565, 10.496, 23.916], [10.039, 3.503, 20.148], [2.711, 5.241, 23.493], [10.628, 3.494, 22.38], [5.12, 3.505, 20.238], [7.965, 5.246, 23.48], [4.009, 6.993, 23.865], [5.374, 6.995, 22.39], [3.695, 1.676, 19.727], [4.008, 10.494, 23.87], [8.007, 10.36, 19.739], [8.001, 3.091, 14.423], [1.317, 9.911, 16.208], [9.211, 1.745, 21.898], [7.606, 2.17, 18.72], [1.243, 5.243, 22.097], [5.372, 10.495, 22.392], [3.633, 5.243, 19.752], [7.917, 7.161, 19.992], [6.449, 3.802, 16.476], [2.627, 7.239, 19.742], [3.957, 8.749, 21.91], [0.591, 6.439, 11.621], [10.448, 6.969, 20.26], [4.924, 1.904, 18.134], [3.586, 3.727, 16.182], [6.486, 8.746, 22.096], [5.375, 3.494, 22.389], [8.03, 7.501, 15.731], [6.824, 8.123, 14.29], [6.489, 1.743, 22.103], [2.587, 3.359, 19.745], [10.63, 6.995, 22.378], [3.92, 8.77, 19.863], [9.262, 6.998, 23.848], [6.818, 10.493, 23.914], [7.964, 8.746, 23.481], [9.214, 5.247, 21.895], [6.407, 6.954, 18.594], [1.564, 3.495, 23.916], [9.26, 10.498, 23.858], [3.961, 1.742, 21.909], [5.081, 0.067, 20.242], [1.061, 0.008, 18.092], [10.287, 1.532, 18.078], [7.966, 1.744, 23.485], [10.626, 10.498, 22.382], [4.009, 3.49, 23.865], [6.23, 3.526, 18.476], [9.19, 1.584, 19.778], [6.489, 5.246, 22.095], [6.819, 3.498, 23.911], [1.567, 6.992, 23.911], [7.455, 5.042, 18.861], [9.259, 3.497, 23.851], [1.114, 6.913, 18.367], [3.96, 5.241, 21.909], [4.844, 5.316, 15.994], [1.242, 1.746, 22.1], [6.82, 6.997, 23.909], [1.566, 7.378, 16.528], [6.444, 10.493, 18.003], [2.392, 5.362, 18.186], [5.136, 0.23, 15.968], [3.818, 1.75, 16.188], [2.437, 1.542, 17.637], [5.121, 8.594, 18.312], [2.674, 6.47, 13.256], [3.789, 6.56, 14.894], [2.648, 10.307, 19.426], [4.116, 9.162, 10.543], [7.848, 8.384, 17.689], [3.507, 4.917, 12.286], [6.535, 6.6, 12.329], [4.473, 8.968, 14.483], [8.042, 3.175, 12.129], [9.867, 8.24, 15.283], [4.461, 2.482, 12.646], [2.887, 1.41, 14.481], [2.002, 1.743, 11.999], [5.12, 6.915, 20.281], [1.158, 3.552, 17.769]]}, "notes_on_the_results": {"known_limit": "Where our DFT code holds a lanthanide's 4f shell in the core, it uses pslibrary's PAW files with an added f projector. That projector was set by agreement with VASP, so a repeat in VASP isn't wholly independent. "}, "run_times": ["melt and quench of 2 cells with the learned potential PET-MAD, 64 runs (165 atoms): 2,134 to 5,197 s each on 4 vCPUs (AMD EPYC, Intel Xeon).", "r²SCAN relaxation in our DFT code, 128 runs (165 atoms): 143 to 984 s each on 16 vCPUs (AMD EPYC, Intel Xeon).", "HSE06 single point in our DFT code, 4 runs (165 atoms): 661 to 1,002 s each on 16 vCPUs (AMD EPYC, Intel Xeon)."]}